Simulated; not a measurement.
{"formula": "Ba2YInTe5", "space_group": "Cmc2_1", "property": "relaxed structure and ground state", "method": {"name": "r²SCAN0", "program": "dft", "in_general": "The crystal is relaxed with density functional theory in a plane-wave PAW code, using r²SCAN0, a hybrid of r²SCAN with a quarter of exact exchange, with spin. DFT starts from a learned potential's guess (PET-MAD or PET-OMat) where that lies near the starting structure, and from the starting structure too where the guess goes far. A few collinear magnetic orders are tried wherever a moment survives, and the relaxation keeps the starting symmetry unless such an order lowers it. All this is at 0 K, for perfectly ordered crystals, without zero-point energy, spin–orbit coupling, a Hubbard U or long-range dispersion forces. Here r²SCAN relaxes each crystal first and searches its magnetic orders. r²SCAN0 then relaxes it again on a coarser k-mesh, and its energy is corrected to the usual mesh by the change that r²SCAN shows between the two. In HSE06, where we tested it, that leaves an error of about 2 meV per atom in an insulator, and up to 20 in a metal. Where both functionals give a crystal no moments and a gap of over 0.15 eV, and r²SCAN shows that the coarser mesh displaces its structure, that is corrected in the same way.", "caveats": ["r²SCAN0 is meant for wide gaps. In our tests, those that it put under 5 eV were 0.8 eV too wide on average.", "Spin–orbit coupling, which is left out, may narrow this gap. In our tests on 257 tellurides, pooled over methods from PBE and r²SCAN to hybrids and G₀W₀, it took 0.2 eV off the gap in the median, and up to 0.6."]}, "structure": {"cell": {"a": 4.551, "b": 20.42, "c": 14.319}, "sites": [["Ba", "4a", 0, 0.1195, 0], ["Ba", "4a", 0, 0.1299, 0.3649], ["Y", "4a", 0, 0.2086, 0.6615], ["In", "4a", 0, 0.4421, 0.2486], ["Te", "4a", 0, 0.05, 0.634], ["Te", "4a", 0, 0.2918, 0.0192], ["Te", "4a", 0, 0.3097, 0.3133], ["Te", "4a", 0, 0.3547, 0.68], ["Te", "4a", 0, 0.4969, 0.917]], "relaxed_in": "r²SCAN0", "starting_structure": "a measured one from the Crystallography Open Database", "before_relaxation": {"space_group": "Cmc2_1", "cell": {"a": 4.514, "b": 20.087, "c": 14.093}, "sites": [["Ba", "4a", 0, 0.119, 0], ["Ba", "4a", 0, 0.1306, 0.3666], ["Y", "4a", 0, 0.2092, 0.6642], ["In", "4a", 0, 0.4444, 0.2483], ["Te", "4a", 0, 0.0492, 0.6314], ["Te", "4a", 0, 0.292, 0.0205], ["Te", "4a", 0, 0.31, 0.3173], ["Te", "4a", 0, 0.3569, 0.6813], ["Te", "4a", 0, 0.4957, 0.9205]]}}, "values": {"volume_Å3_per_atom": 36.96, "density_g_per_cm3": 5.57, "formation_energy_eV_per_atom": -1.708, "band_gap_eV": 2.35, "least_direct_gap_eV": 2.35, "magnetic_order": "none"}, "measured": ["Measured at 153 K: a = 4.514 Å, b = 20.087 Å and c = 14.093 Å (Yin et al., Inorganic Chemistry, 2012; COD 4330894). The relaxed volume is 4.1% larger. In the measured cell, the relaxed fractional coordinates put every atom within 0.06 Å of its measured place."], "notes_on_the_results": {"notes": ["Relaxed Ba₂YInTe₅: space group Cmc2_1, 18 atoms in the primitive cell, 36.96 Å³ per atom, 5.57 g/cm³", "Neighbours: Ba1 and Ba2 have 8 Te at 3.48 to 4.19 Å [more Te from 4.94 Å]. Y has 6 Te at 3.00 to 3.26 Å [YTe₆ octahedron, angles 85 to 96°]. In has 4 Te (1 at 2.71, 2 at 2.81 and 1 at 2.86 Å) [InTe₄, with angles of 98, 104, 108 and 120°]. Te1 has 2 In at 2.81 Å (108° apart), 1 Y at 3.26 Å and 2 Ba at 3.96 and 4.19 Å. Te2 has 2 Y at 3.05 Å (96° apart) and 3 Ba (1 at 3.53 and 2 at 3.55 Å). Te3 has 1 In at 2.86 Å, 2 Y at 3.17 Å and 3 Ba (1 at 3.75 and 2 at 3.80 Å). Te4 has 1 Y at 3.00 Å and 4 Ba (2 at 3.48 and 2 at 3.51 Å). Te5 has 1 In at 2.71 Å and 4 Ba (2 at 3.53 and 2 at 3.59 Å).", "Formation energy: −1.708 eV per atom, from bcc Ba (space group Im-3m), hcp Y (space group P6_3/mmc, antiferromagnetic in the lowest state that our search found in r²SCAN0, unlike the real metal), tetragonal In (space group I4/mmm) and trigonal Te (space group P3_121).", "Magnetism: no moments.", "r²SCAN had relaxed the crystal to 37.19 Å³ per atom.", "Band gap (r²SCAN0): 2.35 eV, direct, at Γ. Spin–orbit coupling, which is left out, may narrow this gap. In our tests on 257 tellurides, pooled over methods from PBE and r²SCAN to hybrids and G₀W₀, it took 0.2 eV off the gap in the median, and up to 0.6. On this structure r²SCAN's gap is 1.16 eV, and direct. r²SCAN0 is meant for wide gaps. In our tests, those that it put under 5 eV were 0.8 eV too wide on average."]}, "run_times": {"this_calculation": ["r²SCAN single point, 2 runs (18 atoms): 17 s (10 k-points) and 35 s (20 k-points, spin-polarised) on 4 vCPUs (AMD EPYC).", "r²SCAN single point (18 atoms, 80 k-points): 26 s on 16 vCPUs (Intel Xeon).", "r²SCAN relaxation, 2 runs (18 atoms): 37 s (81 k-points, 3 steps) and 61 s (20 k-points, 8 steps) on 16 vCPUs (Intel Xeon).", "r²SCAN0 relaxation (18 atoms, 10 k-points, 5 steps): 49 s on 32 vCPUs (AMD EPYC).", "r²SCAN single point with band energies (18 atoms, 20 k-points, bands at 26 k-points): 21 s on 16 vCPUs (Intel Xeon).", "r²SCAN single point with band energies (18 atoms, 20 k-points, bands at 4 k-points): 26 s on 4 vCPUs (AMD EPYC).", "r²SCAN0 single point (18 atoms, 24 k-points): 45 s on 32 vCPUs (Intel Xeon).", "Together these used 94 vCPU-minutes."]}}